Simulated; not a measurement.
{"formula": "ScZrFeCo", "space_group": "P4mm", "property": "optical response and colour of a metal", "method": {"name": "r²SCAN", "program": "dft", "known_error": "In our tests on 21 metals, its reflectance near 633 nm missed the measured one by 4 percentage points in the median, but by 19 to 28 in copper, TiN and AuAl₂, and in an earlier test by 38 in VN."}, "notes": ["The spectrum is that of independent particles, without local fields or spin–orbit coupling. The free electrons' damping isn't calculated, but taken as 0.1 eV. The transitions between bands are smeared by 0.1 eV, and their lifetimes, which would smooth peaks and dips, are left out.", "A reflectance is a flat surface's at normal incidence, and the colour is that of its mirror reflection in daylight. They and ε are means over polarisations. The film is free-standing and has that mean ε, and the sunlight is AM1.5G. The sphere is far smaller than the wavelength, and a value for a range is a mean over photon energy. The dip is the lowest clear local minimum from 390 to 750 nm, and its place is only rough.", "These are the figures of the magnetic order that is given, and can change much with that order. The plasma energy and colour can be far off if the moments are false.", "The lowest plasmon is taken as the first energy at which ε₁ rises through zero with an ε₂ under 2, or under 5 if that zero is sharp. The strongest peak of energy loss can lie far higher. Over 8 eV ε₁ often grazes zero, so the plasmon can be many eV wide, and another zero could have counted. Its energy hasn't been tested against measurement.", "The remaining notes are on the crystal's structure and ground state.", "r²SCAN puts the magnetic metals Cr, Fe and Co too low in energy beside many of their compounds, so one that has been made can seem unstable, most of all where that element is among its competing phases.", "r²SCAN can give a metal moments that are too large, or that the real one lacks, and can choose the wrong order."], "structure": {"cell": {"a": 3.189, "c": 6.274}, "sites": [["Sc", "1a", 0, 0, 0], ["Zr", "1a", 0, 0, 0.4937], ["Fe", "1b", 0.5, 0.5, 0.2578], ["Co", "1b", 0.5, 0.5, 0.7426]], "relaxed_in": "r²SCAN", "starting_structure": "a calculated one from the Alexandria database"}, "values": {"unscreened_plasma_energy_of_free_electrons_eV": 3.67, "least_unscreened_plasma_energy_over_polarisations_eV": 3.04, "polarisation_of_plasmon_and_onset": "across c", "lowest_plasmon_eV": 13.79, "interband_onset_eV": null, "reflectance_percent": {"450 nm": 50, "550 nm": 48, "633 nm": 54, "650 nm": 55}, "permittivity_at_633_nm": {"ε1": 0.81, "ε2": 21}, "dip_in_reflectance": {"wavelength_nm": 520, "reflectance_percent": 47}, "interband_ε2": {"0.5 eV": 19, "0.75 eV": 26, "1 eV": 32, "1.25 eV": 32, "1.5 eV": 30, "2 eV": 19, "3 eV": 19, "5 eV": 12}, "colour_CIELAB": {"L*": 75, "a*": 4, "b*": -1, "C*": 4}, "sunlight_absorbed_by_an_opaque_piece_percent": 45, "daylight_through_a_10_nm_film_percent": 25, "width_of_hyperbolic_range_eV": 0.0, "absorption_of_a_small_sphere_in_water_um2_per_um3": {"400 to 700 nm": 12, "700 to 1350 nm": 4.2}, "mean_interband_ε2_from_800_to_2500_nm": 29}, "ground_state": {"method": "r²SCAN", "program": "dft", "energy_above_hull_meV_per_atom": 104, "magnetic_order": "ferrimagnetic"}, "notes_on_the_results": {"notes": ["The free electrons' plasma energy is 3.67 eV (4.0 across c and 3.0 along c). The plasmon is given for light polarised across c, where the crystal conducts best. That polarisation's ε₁ first rises through zero at 0.61 eV, but with an ε₂ of 28 that is too damped to count as a plasmon. The lowest zero that is sharp, or has little loss, is the plasmon at 13.79 eV.", "Up to 8 eV, the mean ε₂ of the transitions between bands has local peaks of 32 at 1.2 eV and 3.9 at 7.4 eV. For light polarised across c, the ε₂ of the transitions between bands is already over 1 at 0.3 eV, the lowest energy that is looked at, so no onset is given. A clear window, in which it stays under 1 just above the plasmon, is looked for only where the plasmon lies under 5 eV.", "At 633 nm, by axis, ε is 1.5 + 21i across c and −0.47 + 21i along c.", "The absorption of a small sphere of it in water has no strong, clear peak between 0.5 and 5 eV, but rises to 46 μm² per μm³ by 5 eV. The sphere's plasmon needs ε₁ near −3.5 and a small ε₂.", "From 1.80 eV to 1.99 eV, ε₁ is negative for one polarisation and positive for another, and that is the widest of several such stretches. But to count as hyperbolic it has to be larger in size than ε₂ in both, and no such range is 0.05 eV wide. Within that stretch it comes nearest at 1.92 eV, where ε is 1.5 + 21i across c and −0.87 + 22i along c."]}, "run_times": {"this_property": ["r²SCAN single point with independent-particle optics (4 atoms, 3,456 k-points, 69 bands, k·p interpolation between the k-points, spin-polarised): 3.8 min on 4 vCPUs (AMD EPYC)."]}}